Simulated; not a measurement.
{"formula": "C20H24CuN2O4", "space_group": "P-1", "property": "magnetic ground state among collinear orders", "method": {"name": "r²SCAN+rVV10", "program": "dft", "known_error": "On insulators without a U in our tests, it told rightly whether a magnet has a net moment or is an antiferromagnet in 124 of 135, missed measured ordered moments by 0.4 μB on average, and gave an order to 9 of 22 that really have none. Its competing phases and elements may have used any of our builds. Put on one zero, their energies agreed within 0.13 meV per atom in nine of ten, but about one magnetic run in fifty ended in another state."}, "notes": ["The moments are spins alone, and a site's is that within a sphere whose radius is about 0.4 of its atom's shortest bond.", "A label such as O1 counts that element's sites, in the structure's order.", "r²SCAN binds monovalent Cu in oxides too weakly against divalent Cu and the metal, by about 0.1 eV for each Cu atom in our test against measurement. So it makes Cu₂O unstable against CuO and Cu, though the real one is stable.", "Without a U, the gap in r²SCAN+rVV10 of a compound with moments on an open d shell can be several times too narrow."], "caution": "Some of these results are doubtful; see the notes after them.", "structure": {"cell": {"a": 5.508, "b": 7.801, "c": 11.08, "alpha": 67.68, "beta": 90.42, "gamma": 77.27}, "sites": [["N", "2i", 0.0342, 0.1545, 0.0983], ["H", "2i", 0.0398, 0.124, 0.5132], ["H", "2i", 0.0539, 0.362, 0.4691], ["H", "2i", 0.1019, 0.7628, 0.3156], ["H", "2i", 0.1441, 0.5032, 0.2483], ["H", "2i", 0.2452, 0.9035, 0.7818], ["H", "2i", 0.3379, 0.5239, 0.6794], ["H", "2i", 0.3268, 0.5696, 0.4272], ["H", "2i", 0.3313, 0.9888, 0.3578], ["H", "2i", 0.3696, 0.7595, 0.633], ["H", "2i", 0.4028, 0.4513, 0.0799], ["H", "2i", 0.4341, 0.2111, 0.5437], ["H", "2i", 0.5118, 0.8396, 0.2877], ["Cu", "1a", 0, 0, 0], ["C", "2i", 0.0736, 0.6965, 0.7504], ["C", "2i", 0.076, 0.7303, 0.5156], ["C", "2i", 0.1048, 0.821, 0.8089], ["C", "2i", 0.1138, 0.4017, 0.2081], ["C", "2i", 0.2141, 0.249, 0.0587], ["C", "2i", 0.2302, 0.7189, 0.4038], ["C", "2i", 0.2325, 0.6733, 0.6459], ["C", "2i", 0.2606, 0.3729, 0.1132], ["C", "2i", 0.3446, 0.2171, 0.9473], ["C", "2i", 0.4209, 0.8406, 0.3747], ["O", "2i", 0.2496, 0.1169, 0.8991], ["O", "2i", 0.477, 0.7131, 0.0927]], "relaxed_in": "r²SCAN+rVV10", "starting_structure": "a measured one from the Crystallography Open Database"}, "values": {"magnetic_order": "ferromagnetic", "kind_of_order_is_decided_in_this_method": false, "net_moment_μB_per_formula_unit": 1.0, "magnetisation_T": 0.027, "site_moments_μB": {"N": 0.05, "Cu": 0.65, "O1": 0.07}, "list_of_orders": [{"order": "spins opposed in all of the Cu–Cu pairs at 5.51 Å, none at 7.80 Å and all at 10.86 Å", "energy_meV_per_magnetic_atom": -0.3}, {"order": "spins opposed in all of the Cu–Cu pairs at 5.51 Å, none at 7.80 Å and none at 10.86 Å", "energy_meV_per_magnetic_atom": -0.3}, {"order": "spins opposed in none of the Cu–Cu pairs at 5.51 Å, all at 7.80 Å and none at 10.86 Å", "energy_meV_per_magnetic_atom": -0.2}, {"order": "spins opposed in none of the Cu–Cu pairs at 5.51 Å, all at 7.80 Å and all at 10.86 Å", "energy_meV_per_magnetic_atom": -0.2}, {"order": "parallel spins", "energy_meV_per_magnetic_atom": 0}]}, "ground_state": {"method": "r²SCAN+rVV10", "program": "dft", "energy_above_hull_meV_per_atom": 136}, "notes_on_the_results": {"notes": ["By their coarse meshes of k-points, the list's energies can be several meV off.", "The lowest orders that were compared lie within 1 meV per magnetic atom of each other, so in this method the crystal would order only below about 10 K, if at all, unless other pairs of spins couple more strongly.", "Its volume ends 8% smaller than in the measured structure from which it began. The calculation leaves out thermal and zero-point expansion.", "The magnetic order is undecided, since the lowest states are too close to rank with confidence. One of them has opposed spins and no net moment, and the values are for another.", "No state is clearly lower than this one, of those found from 13 collinear starts. The list's distances and energies, per Cu, are from rougher runs with fewer k-points, on the structure relaxed from parallel spins. With the full k-points, and relaxed only where that promised a gain, the best other state lies 0.3 meV per Cu lower. That is so slight that parallel spins are shown by convention. The gap depends on the order: in r²SCAN+rVV10 and on the same k-points, another state, with opposed spins and no net moment, has a gap that is 0.08 eV wider. The list leaves out further states, from −0.1 up."]}}